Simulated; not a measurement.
{"formula": "CaTaF7", "space_group": "P2_1/m", "property": "band gap", "method": {"name": "HSE06, without phonons or spin–orbit coupling, but for the values that name the coupling", "program": "dft", "known_error": "We have no test on such crystals, and in our tests on other compounds of early transition metals HSE06 was usually wider than the measured gap, mostly an edge of absorption, by 0.4 to 1.0 eV."}, "notes": ["HSE06's band edges were sought on its k-mesh, at points where the ground state's bands lie at or near their edges, and where its own levels pointed to a narrower gap. So a place that symmetry doesn't fix is usually taken from those bands, and is only rough.", "The change that spin–orbit coupling makes to the gap is from HSE06 made self-consistent with it.", "Coordinates of k are in the reciprocal axes of the conventional cell."], "caution": "The crystal's structure or ground state is in some doubt; see the notes after the results.", "structure": {"cell": {"a": 4.758, "b": 7.04, "c": 6.505, "beta": 94.57}, "sites": [["Ca", "2e", 0.028, 0.25, 0.3208], ["Ta", "2e", 0.4762, 0.25, 0.7805], ["F", "2e", 0.1734, 0.25, 0.9576], ["F", "2e", 0.6041, 0.25, 0.4982], ["F", "2e", 0.6684, 0.25, 0.0602], ["F", "4f", 0.1942, 0.0753, 0.6316], ["F", "4f", 0.3125, 0.5184, 0.2159]], "relaxed_in": "r²SCAN", "starting_structure": "a guess, made by putting other elements into another crystal's structure, and relaxing or resizing it with learned potentials"}, "values": {"band_gap_eV": 7.78, "gap_type": "indirect", "valence_top_at": "Γ", "conduction_bottom_at": "near k = (0.5, 0.33, −0.5)", "least_direct_gap_eV": 7.88, "least_direct_gap_at": "Γ", "band_gap_with_spin_orbit_eV": 7.77, "least_direct_gap_with_spin_orbit_eV": 7.85}, "ground_state": {"method": "r²SCAN", "program": "dft", "energy_above_hull_meV_per_atom": 14, "band_gap_eV": 6.19, "band_gap_with_spin_orbit_eV": 6.16, "magnetic_order": "none"}, "notes_on_the_results": {"notes": ["The remaining notes are on the crystal's structure and ground state.", "The crystal lies 14 meV per atom above another structure of this formula, one from the Materials Project in space group P2_1/c."]}, "run_times": {"this_property": ["HSE06 single point with band energies, 2 runs (18 atoms): 20 s (20 k-points, bands at 1 k-point) and 24 s (24 k-points, bands at 5 k-points) on 16 vCPUs (AMD EPYC).", "HSE06+SOC single point with band energies (18 atoms, 20 k-points, bands at 1 k-point): 96 s on 16 vCPUs (AMD EPYC).", "Together these used 37 vCPU-minutes."]}}